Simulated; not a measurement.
{"formula": "CdPdO3", "space_group": "R-3", "property": "effective masses", "method": {"name": "r²SCAN without spin–orbit coupling or phonons, as the bare bands' conductivity masses, averaged over each edge's carriers at 300 K", "program": "The DFT code and BoltzTraP2 26.3.1"}, "notes": ["A carrier's mass is the harmonic mean over directions.", "The distance to the next band is the least at one k-point, among the states within 0.1 eV of the edge.", "Coordinates of k are in the reciprocal axes of the conventional cell.", "The remaining notes are on the crystal's structure and ground state.", "The gap of an oxide of Zn, Cd, In or tetravalent Sn in r²SCAN is often half the real one."], "caution": "Some of these results are doubtful; see the notes after them.", "values": {"electron_mass_mₑ": 1.7, "electron_masses_by_direction_mₑ": {"in the ab plane": 2.0, "along c": 1.3}, "electron_density_of_states_mass_mₑ": 5.4, "effective_density_of_conduction_states_at_300_K_per_cm3": 3.2e+20, "conduction_bottom_at": "near k = (0.59, −0.41, 0.96)", "distance_to_the_next_conduction_band_eV": 0.39, "hole_mass_mₑ": 1.9, "hole_masses_by_direction_mₑ": {"in the ab plane": 1.6, "along c": 2.8}, "hole_density_of_states_mass_mₑ": 6.5, "effective_density_of_valence_states_at_300_K_per_cm3": 4.1e+20, "valence_top_at": "near k = (0.38, 0.04, 0.9)", "distance_to_the_next_valence_band_eV": 0.3}, "structure": {"cell": {"a": 5.322, "c": 14.907}, "sites": [["Cd", "6c", 0, 0, 0.1344], ["Pd", "6c", 0, 0, 0.339], ["O", "18f", 0.0163, 0.3824, 0.9252]], "relaxed_in": "r²SCAN", "starting_structure": "a calculated one from the Open Quantum Materials Database"}, "ground_state": {"method": "r²SCAN", "program": "dft", "energy_above_hull_meV_per_atom": 42, "magnetic_order": "none"}, "notes_on_the_results": {"notes": ["The gap of these bands, 1.28 eV, is well under HSE06's with spin–orbit coupling, 2.47, so their edges may be other states than the real ones, or have other shapes."], "on_the_method": {"known_error": "These bands' gap is far from HSE06's, which our tests don't cover, and a light band's mass can then be off by a factor of two or more."}}, "run_times": {"this_property": ["r²SCAN single point with band energies, 2 runs (10 atoms, 98 k-points): 8 s (bands at 2 k-points) and 12 s (bands at 78 k-points) on 4 vCPUs (Intel Xeon).", "r²SCAN single point with band energies, 4 runs (10 atoms, 98 k-points): from 7 s (bands at 275 k-points) to 17 s (bands at 320 k-points) on 16 vCPUs (Intel Xeon), summing to 41 s.", "BoltzTraP2, band interpolation and Boltzmann transport (10 atoms, 4 bands, 580 irreducible k-points): 9 s on 4 vCPUs (AMD EPYC).", "Together these used 13 vCPU-minutes."]}}